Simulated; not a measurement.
{"formula": "Y2Au3Zn", "space_group": "Fmmm", "property": "Bader charges", "method": {"name": "r²SCAN, with Bader's analysis of the density", "program": "our DFT code", "known_error": "In our tests on over 100 crystals, our DFT code's and VASP's mean charges of an element differed by 0.01 e in the median, and by about 0.3 e at most, in perchlorates, where our DFT code's match a calculation with all the electrons."}, "notes": ["Sites are numbered by element in the order of the structure's list, and are given only where an element's atoms differ by 0.05 e or more.", "A Bader charge is not an oxidation state: in a salt it's usually smaller, and in an alloy it also counts how the atoms share the space.", "Our own script averages the atoms' charges, and gives any maximum of the density on a bond between two like atoms of a non-metal or metalloid to those atoms.", "Electrons between the atoms, as in an electride, count as an atom's unless the density has a maximum there.", "The values leave out spin–orbit coupling."], "structure": {"cell": {"a": 6.915, "b": 9.191, "c": 15.906}, "sites": [["Y", "8f", 0.25, 0.25, 0.25], ["Y", "8g", 0.2468, 0, 0], ["Au", "8i", 0, 0, 0.1723], ["Au", "16m", 0, 0.2394, 0.4136], ["Zn", "8i", 0, 0, 0.3329]], "relaxed_in": "r²SCAN", "starting_structure": "a calculated one from the Alexandria database"}, "values": {"mean_charges_e": {"Y": 1.79, "Au": -1.17, "Zn": -0.05}, "charges_of_unlike_sites_e": {"Au1": -1.23, "Au2": -1.15}, "mean_basin_volumes_Å3": {"Y": 15.4, "Au": 26.3, "Zn": 16.7}}, "ground_state": {"method": "r²SCAN", "program": "our DFT code", "energy_above_hull_meV_per_atom": 36, "magnetic_order": "none"}, "run_times": {"this_property": ["Our DFT code, r²SCAN single point with Bader charges (12 atoms, 384 k-points): 16 s on 16 vCPUs (Intel Xeon)."]}}